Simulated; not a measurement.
{"formula": "Na3LiMo2O8·6H2O", "space_group": "R3c", "property": "spin–orbit splittings at the band edges", "method": {"name": "r²SCAN with spin–orbit coupling", "program": "dft", "known_error": "In our tests on 11 semiconductors with no atom heavier than tellurium, r²SCAN's split-off energies were typically 5% under the measured ones (in Carrier and Wei, arXiv:cond-mat/0403409), while its gaps are usually too narrow, and its spin splittings have had only one test against measurement (Sakano et al., arXiv:1205.3005)."}, "notes": ["The bands, and so the gap, were made self-consistent with spin–orbit coupling, with no atom moved.", "Coordinates of k are in the reciprocal axes of the conventional cell.", "The remaining notes are on the crystal's structure and ground state.", "In a wide-gap oxide of Ti, V, Nb, Ta, Mo or W, the gap in r²SCAN is typically 0 to 15% below the measured edge of absorption, by our tests."], "values": {"r²SCAN_gap_without_the_coupling_eV": 5.13, "r²SCAN_gap_with_the_coupling_eV": 5.12, "valence_top_at": "near k = (0.25, 0.25, 0)", "conduction_bottom_at": "near k = (0.25, 0.25, 0)", "valence_spin_splitting_meV": 4, "conduction_spin_splitting_meV": 10}, "structure": {"cell": {"a": 8.668, "c": 30.86}, "sites": [["Na", "18b", 0.0369, 0.2599, 0], ["Li", "6a", 0, 0, 0.2642], ["Mo", "6a", 0, 0, 0.1467], ["Mo", "6a", 0, 0, 0.3988], ["O", "6a", 0, 0, 0.2029], ["O", "6a", 0, 0, 0.4559], ["O", "18b", 0.068, 0.2186, 0.3802], ["O", "18b", 0.1147, 0.414, 0.2055], ["O", "18b", 0.148, 0.4349, 0.4508], ["O", "18b", 0.1595, 0.4592, 0.2936], ["H", "18b", -0.0271, 0.4171, 0.0912], ["H", "18b", -0.0101, 0.3409, 0.5371], ["H", "18b", 0.0489, 0.4551, 0.4574], ["H", "18b", 0.1342, 0.4326, 0.2369]], "relaxed_in": "r²SCAN", "starting_structure": "a measured one from the Crystallography Open Database"}, "ground_state": {"method": "r²SCAN", "program": "dft", "energy_above_hull_meV_per_atom": 1, "magnetic_order": "none"}, "notes_on_the_results": {"notes": ["Without the coupling, neither edge is a threefold level that lies clear of the other bands, so no split-off energy is given.", "Spins at the valence edge: the band's two branches lie 3.8 meV apart. The edge is a valley away from the k-points at which time reversal makes them meet, so it has no linear coefficient.", "Spins at the conduction edge: the band's two branches lie 10 meV apart. The edge is a valley away from the k-points at which time reversal makes them meet, so it has no linear coefficient."]}, "run_times": {"this_property": ["r²SCAN+SOC single point with band energies (64 atoms, 16 k-points, with a search for the band edges over many further k-points): 1.9 min on 16 vCPUs (AMD EPYC)."]}}